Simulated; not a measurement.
{"formula": "La6MgCu2", "space_group": "Immm", "property": "magnetic ground state among collinear orders", "method": {"name": "r²SCAN", "program": "dft", "known_error": "On metals with no moment on V to Ni or in an f shell in our tests, it told rightly whether a magnet has a net moment or is an antiferromagnet in 4 of 7, gave moments to 7 of 18 that have no magnetic order, and made weak magnets' moments several times too large. Its competing phases and elements may have used any of our builds. Put on one zero, their energies agreed within 0.13 meV per atom in nine of ten, but about one magnetic run in fifty ended in another state."}, "structure": {"cell": {"a": 9.6, "b": 10.623, "c": 11.049}, "sites": [["La", "8l", 0, 0.193, 0.2321], ["La", "8m", 0.3149, 0, 0.3288], ["La", "8n", 0.2938, 0.177, 0], ["Mg", "2a", 0, 0, 0], ["Mg", "2c", 0.5, 0.5, 0], ["Cu", "4g", 0, 0.3201, 0], ["Cu", "4j", 0.5, 0, 0.117]], "relaxed_in": "r²SCAN", "starting_structure": "a calculated one from the Alexandria database"}, "values": {"magnetic_order": "none", "kind_of_order_is_decided_in_this_method": true, "net_moment_μB_per_formula_unit": 0.0}, "ground_state": {"method": "r²SCAN", "program": "dft", "energy_above_hull_meV_per_atom": 39}, "notes_on_the_results": {"notes": ["No lower state came from starting with parallel or opposed spins. The first, coarse run had moments, which died in the relaxation."]}}